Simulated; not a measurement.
{"formula": "MgB9N", "space_group": "R-3m", "property": "infrared spectrum", "method": {"name": "r²SCAN, from the harmonic vibrations at Γ and the Born charges", "program": "dft", "known_error": "In our tests of r²SCAN on 200 measured infrared and Raman lines of 41 crystals, half of the frequencies were within 1.6% and nine in ten within 7%, soft ones worst, but no intensity was compared with a measurement."}, "notes": ["By symmetry, the optical modes are 8A1g + 11Eg, seen in Raman spectra alone; 7A2u + 10Eu, seen in infrared spectra alone; and 3A1u + 3A2g, seen in neither.", "The lines are at their harmonic, transverse frequencies. Stability away from Γ wasn't calculated. Only some are described one by one, mostly the strongest. Intensities are areas, averaged over directions and for a mole of the formula as it's written. A relative one has the largest as 100, and is null where symmetry forbids the line. Brackets give the direction of the field that is absorbed. Only the main shares of the kinetic energy are given. A line with no motion named may still stretch bonds.", "The remaining notes are on the crystal's structure and ground state.", "The gap in r²SCAN is typically 20 to 30% too narrow, by our tests."], "values": {"infrared_active_lines": 17, "strongest_line_cm-1": 1084, "its_intensity_km_per_mol": 1512, "total_intensity_km_per_mol": 3047, "highest_polar_longitudinal_frequency_cm-1": 1154, "lines": [{"frequency_cm-1": 136, "symmetry": "Eu (⊥ c)", "relative_intensity": 42, "raman_active": false, "kinetic_energy": "Mg 81%, B 16%"}, {"frequency_cm-1": 293, "symmetry": "A2u (∥ c)", "relative_intensity": 16, "raman_active": false, "kinetic_energy": "Mg 70%, B 27%"}, {"frequency_cm-1": 420, "symmetry": "Eu (⊥ c)", "relative_intensity": 8, "raman_active": false, "kinetic_energy": "B 87%"}, {"frequency_cm-1": 505, "symmetry": "A2u (∥ c)", "relative_intensity": 5, "raman_active": false, "kinetic_energy": "B 51%, N 39%"}, {"frequency_cm-1": 684, "symmetry": "A2u (∥ c)", "relative_intensity": 4, "raman_active": false, "kinetic_energy": "B 57%, N 42%"}, {"frequency_cm-1": 802, "symmetry": "Eu (⊥ c)", "relative_intensity": 7, "raman_active": false, "kinetic_energy": "B 97%"}, {"frequency_cm-1": 818, "symmetry": "A2u (∥ c)", "relative_intensity": 6, "raman_active": false, "kinetic_energy": "B 98%"}, {"frequency_cm-1": 1084, "symmetry": "Eu (⊥ c)", "relative_intensity": 100, "raman_active": false, "kinetic_energy": "B 65%, N 35%", "motion": "stretches B–N"}, {"frequency_cm-1": 1152, "symmetry": "A2u (∥ c)", "relative_intensity": 3, "raman_active": false, "kinetic_energy": "B 100%"}, {"frequency_cm-1": 1210, "symmetry": "A1g", "relative_intensity": null, "raman_active": true, "kinetic_energy": "B 100%"}], "all_absorbing_lines_cm-1": [136, 293, 420, 505, 561, 648, 674, 684, 802, 812, 818, 878, 941, 1040, 1084, 1138, 1152], "their_relative_intensities": [42, 16, 8, 5, 2, 1, 2, 4, 7, 2, 6, 1, 0, 0, 100, 3, 3]}, "structure": {"cell": {"a": 5.478, "c": 19.987}, "sites": [["Mg", "6c", 0, 0, 0.1959], ["B", "18h", 0.1059, 0.8941, 0.5361], ["B", "18h", 0.1078, 0.8922, 0.0676], ["B", "18h", 0.1562, 0.8438, 0.6827], ["N", "6c", 0, 0, 0.3004]], "relaxed_in": "r²SCAN", "starting_structure": "a measured one from the Crystallography Open Database"}, "ground_state": {"method": "r²SCAN", "program": "dft", "energy_above_hull_meV_per_atom": 0, "magnetic_order": "none"}, "notes_on_the_results": {"notes": ["The Born charges, as means over directions and each element's atoms, are 2.67 for Mg, −0.06 for B and −2.14 for N."]}, "run_times": {"this_property": ["r²SCAN DFPT Γ-point phonons, permittivity and Born charges with their ground state (22 atoms, 108 k-points, 144-point k-mesh for the field's response in a reduced basis): 2.0 min on 16 vCPUs (AMD EPYC)."]}}